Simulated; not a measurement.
{"material": "amorphous Sc₀.₉B₀.₁O₁.₅ on GaSb", "family": "amorphous insulators on silicon, germanium and other cubic channels", "design": {"channel": "GaSb", "host": "Sc", "guest": "B", "share": 0.1, "nitrogen": 0}, "what": "band alignment of amorphous Sc₀.₉B₀.₁O₁.₅ and GaSb(001), as the mean of 10 stacks", "method": "A stack is periodic, with two abrupt interfaces on GaSb(001), and has no native oxide, interlayer or hydrogen. No fixed charge is added. Both of the channel's faces end in Ga. The insulator has just enough extra anions to take the electrons of the faces' cut bonds. The insulator was melted and quenched between the faces by the learned potential PET-MAD, with every mass set to 25 u, under restraints that keep the channel whole, its back bonds free of anions, the anions apart and the film unpolarised. Then r²SCAN relaxed it for up to about eight steps at one k-point, with the channel's inner planes held, and lined up the two sides by the potentials at their atoms. The insulator's edges are medians over 6 cells of the glass alone, which PET-MAD quenched and r²SCAN relaxed. They are from PBE0 with 1/ε∞ of exact exchange, in one snapshot of PET-MAD's zero-point and 300 K vibrations. The channel's edges are HSE06's at r²SCAN's lattice, with the valence edge raised as spin–orbit coupling raises r²SCAN's. The code is our DFT code, but for the channel's lattice and spin–orbit shift and the glass's ε∞, which are VASP's. VASP is version 6.6.1, in our patched build r9 for the channel, and our patched build r10 for the permittivity. Stacks and cells of the glass are tested by their structures, with limits of our own, and those that fail are left out of the means. A stack fails if no chain of bonds leads through its insulator, if it holds a molecule of N₂, or if it partly crystallised. A cell of the glass fails for either of the last two reasons, and also counts as partly crystallised if neighbouring cations' bond-order vectors q₆ overlap by over 0.5 on average. One with a bond between two anions is also run in r²SCAN on 2×2×2 k-points, and fails unless it has a gap of at least 0.5 eV there. Any that fail several tests are counted under only one. The method's own check against measurements was made without these tests. In 2 of the 6 cells of the glass that count, the conduction edge passes over a different number of empty levels in the snapshot than at rest, so its shift with the vibrations is partly a change of level. PET-MAD gives forces in two ways, as the gradient of its energy and by a quicker direct prediction, which needn't agree with it. The glass alone was quenched with the gradient. The stacks, and the glasses in the method's own check against measurements, were quenched with the direct forces. On average, the middles of the stacks' films are 87% as dense as the glass. The optical permittivity is from r²SCAN in VASP.", "check_against_measurements": {"summary": "This method failed its check, against internal photoemission from one group on 12 channels and photoemission from seven groups on silicon. Between channels, a change in the insulator's conduction edge over the channel's valence edge was 0.68 eV off (root mean square), where 0.5 was allowed and predicting no change gives 0.70. A change of insulator was 0.69 eV off for electrons, against 0.64, and 0.87 for holes, against 0.92. Without silica, both were about twice as far off as predicting no change. Against internal photoemission, the conduction edges of insulators other than silica lay 0.5 eV too low on silicon, on average, and 0.5 eV too high on germanium. Barriers for holes were 0.7 eV too high on average, and Al₂O₃'s and HfO₂'s on silicon 0.9 to 2.3 eV too high. Nine of the alloy channels weren't compared, SiGe among them. The channel's gap, which the barrier for electrons subtracts, is unchecked, as are the density, the permittivity and the bonds.", "properties": {}}, "caveats": ["The potential feels no long-range field, and it sets where the ions near the interface end up, and so the interface's dipole. Melting eight pairs again in r²SCAN moved their mean barriers by up to 0.7 eV, and the standard errors leave that out.", "A stack has a gap if r²SCAN gives it over 0.3 eV at its one k-point. The others are averaged in, and the mean is unsound if they are the majority.", "By our own rule, a cell is partly crystallised if its cations' strongest Bragg peak is over half a perfect crystal's. Glassy ones have 0.15 to 0.4 of it, and some lie between.", "The hybrid's gaps of these glasses can miss those of real films by about 2 eV either way. Silica's is 9.9 eV against a measured 8.9 (Afanas'ev and Stesmans, 2000)."], "percent_of_stacks_with_a_gap": 100.0, "channel_gap_ev": 0.516, "values": {"electron_barrier_ev": 2.334, "hole_barrier_ev": 3.244, "insulator_gap_ev": 6.094, "density_g_cm3": 3.549, "optical_permittivity": 4.021}, "standard_errors_of_sampling": {"electron_barrier_ev": 0.087, "hole_barrier_ev": 0.072, "insulator_gap_ev": 0.04, "density_g_cm3": 0.033, "optical_permittivity": 0.039}, "standard_deviation_between_stacks_ev": 0.218, "with_the_glass_edges_from": {"r2scan": {"electron_barrier_ev": 1.606, "hole_barrier_ev": 2.326}, "hse06": {"electron_barrier_ev": 2.157, "hole_barrier_ev": 3.001}, "dielectric_dependent_pbe0_at_rest": {"electron_barrier_ev": 2.52, "hole_barrier_ev": 3.393}}, "tests_of_the_structures": {"stacks": {"calculated": 10, "passed": 10}, "cells_of_the_glass": {"calculated": 6, "passed": 6}}, "definitions": "The barrier for holes is the channel's valence edge less the insulator's, and that for electrons is the insulator's conduction edge less the channel's. By our own rule, the glass's valence edge passes over one filled level for every 20 anions, which in oxides usually puts it 0.2 to 0.7 eV under the highest, and with nitrogen can put it further. Its conduction edge passes over up to as many empty levels that are spread over fewer than ten atoms.", "run_times": ["r²SCAN and HSE06 on the channel's crystal in our DFT code (8 atoms): 64 s on 16 vCPUs (AMD EPYC).", "melt and quench of the insulator on the channel with PET-MAD, 10 runs (265 atoms): 1,085 to 3,326 s each on 16 vCPUs (AMD EPYC, Intel Xeon).", "r²SCAN relaxation of the stack in our DFT code, 10 runs (265 atoms): 311 to 919 s each on 16 vCPUs (AMD EPYC, Intel Xeon).", "melt, quench and vibrations of the glass with PET-MAD, on its energy's gradient, 6 runs (105 atoms): 2,030 to 2,257 s each on 4 vCPUs (Intel Xeon).", "r²SCAN relaxation of the glass in our DFT code, 6 runs (105 atoms): 123 to 347 s each on 16 vCPUs (AMD EPYC).", "levels of the glass in our DFT code, once with HSE06 and twice with dielectric-dependent PBE0, 6 runs (105 atoms): 211 to 444 s each on 16 vCPUs (AMD EPYC, Intel Xeon)."]}